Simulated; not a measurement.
{"formula": "La3Ge5", "space_group": "P-62c", "property": "electric field gradients and quadrupole couplings", "method": {"name": "r²SCAN", "program": "dft", "known_error": "In our tests on 74 crystals, 83 quadrupole couplings of various elements lay typically 10% from the measured ones, and within 25% four times in five, though small ones can be far off."}, "notes": ["The gradients are for atoms at rest. Vzz is the tensor's principal value of largest size. A coupling is the size of eQVzz/h, for the isotope's tabulated quadrupole moment Q (Stone, IAEA, INDC(NDS)-0833, 2021). A site's number counts its element's sites in the structure's order."], "caution": "Some of these results are doubtful; see the notes after them.", "structure": {"cell": {"a": 7.203, "c": 8.855}, "sites": [["La", "6g", 0.3332, 0, 0], ["Ge", "2b", 0, 0, 0.25], ["Ge", "2c", "1/3", "2/3", 0.25], ["Ge", "6h", 0.3693, 0.3288, 0.25]], "relaxed_in": "r²SCAN", "starting_structure": "a guess, made by putting other elements into another crystal's structure, and relaxing or resizing it with learned potentials"}, "values": {"sites": {"La": {"Vzz_1e21_V_per_m2": 1.96, "asymmetry": 0.32, "Vzz_axis": "at 81° to its shortest bond (to Ge)", "isotope": "139La", "quadrupole_coupling_size_MHz": 9.76, "highest_NQR_line_MHz": 2.07}, "Ge1": {"Vzz_1e21_V_per_m2": -8.01, "asymmetry": 0.0, "isotope": "73Ge", "quadrupole_coupling_size_MHz": 38.0, "highest_NQR_line_MHz": 6.33}, "Ge2": {"Vzz_1e21_V_per_m2": -13.8, "asymmetry": 0.0, "isotope": "73Ge", "quadrupole_coupling_size_MHz": 65.3, "highest_NQR_line_MHz": 10.9}, "Ge3": {"Vzz_1e21_V_per_m2": -14.0, "asymmetry": 0.07, "isotope": "73Ge", "quadrupole_coupling_size_MHz": 66.3, "highest_NQR_line_MHz": 11.0}}}, "ground_state": {"method": "r²SCAN", "program": "dft", "energy_above_hull_meV_per_atom": 0, "magnetic_order": "none"}, "notes_on_the_results": {"notes": ["At Ge1, Ge2 and Ge3, a coarser mesh of k-points may change the gradient by up to a quarter, or by 0.04 × 10²¹ V/m² where it is small."]}, "run_times": {"this_property": ["r²SCAN single point with electric field gradients (16 atoms, 648 k-points): 40 s on 16 vCPUs (Intel Xeon).", "r²SCAN single point with electric field gradients (16 atoms, 294 k-points): 62 s on 4 vCPUs (Intel Xeon).", "Together these used 15 vCPU-minutes."]}}